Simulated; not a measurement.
{"formula": "NiBi2", "space_group": "Pnma", "property": "relaxed structure and formation energy", "method": {"name": "r²SCAN+rVV10", "program": "dft", "known_error": "On layered crystals in our tests, it missed measured formation enthalpies by 0.08 eV per atom and volumes by 1.9% on average. Its competing phases and elements may have used any of our builds. Put on one zero, their energies agreed within 0.13 meV per atom in nine of ten, but about one magnetic run in fifty ended in another state."}, "notes": ["A learned potential took the relaxation's first steps, and DFT finished it. No distortion of lower symmetry was looked for, except any that an order of spins or orbitals brings, so the crystal may be unstable against one.", "The values with spin–orbit coupling rest on a further run, with no atom moved. All the others leave it out. In our tests on four compounds of Pb, formation energies lay 0.12 eV per atom below measured enthalpies on average without the coupling, and 0.03 below with it.", "The hull is built from a list of measured and predicted phases of these elements, in the same method. Most of those were relaxed by a learned potential and then loosely by DFT, which in a few left the potential's cell as it was.", "In our tests the cohesive energies of 22 transition metals missed by 0.4 eV per atom on average, and a compound carries its elements' errors in proportion.", "Without spin–orbit coupling, which lowers free atoms of Tl, Pb, Bi and Po, the cohesive energy is too high.", "The states at the Fermi level are averaged over about 0.1 eV.", "A label such as Bi1 counts that element's sites, in the structure's order.", "The formation energy is relative to ferromagnetic fcc Ni and rhombohedral Bi."], "caution": "Some of these results are doubtful; see the notes after them.", "structure": {"cell": {"a": 5.544, "b": 4.031, "c": 12.54}, "sites": [["Ni", "4c", 0.1448, 0.25, 0.0211], ["Bi", "4c", 0.138, 0.25, 0.4115], ["Bi", "4c", 0.3801, 0.25, 0.6637]], "relaxed_in": "r²SCAN+rVV10", "before_relaxation": {"source": "a calculated one from the Open Quantum Materials Database", "space_group": "Pnma", "cell": {"a": 5.579, "b": 4.081, "c": 12.738}, "sites": [["Ni", "4c", 0.1438, 0.25, 0.0204], ["Bi", "4c", 0.1378, 0.25, 0.4097], ["Bi", "4c", 0.3739, 0.25, 0.6635]]}}, "values": {"formation_energy_eV_per_atom": 0.01, "energy_above_hull_meV_per_atom": 13, "cohesive_energy_eV_per_atom": 3.32, "band_gap_eV": 0.0, "states_at_fermi_level_per_eV_per_atom": 0.44, "unenhanced_sommerfeld_coefficient_mJ_per_K2_per_mol_of_atoms": 1.04, "density_g_per_cm3": 11.3, "volume_Å3_per_atom": 23.35, "magnetic_order": "none", "formation_energy_with_spin_orbit_eV_per_atom": 0.058, "band_gap_with_spin_orbit_eV": 0.0, "states_at_fermi_level_with_spin_orbit_per_eV_per_atom": 0.44, "dimensions_of_bonding": 2, "is_polar": false, "nearest_neighbours_Å": {"Ni–Ni": 2.63, "Ni–Bi": 2.7}, "neighbours": {"Ni": "2 Ni at 2.63 Å and 7 Bi at 2.70 to 2.93 Å", "Bi1": "4 Ni (2 at 2.72, 1 at 2.86 and 1 at 2.93 Å) and 5 Bi (2 at 3.37, 1 at 3.44 and 2 at 3.48 Å)", "Bi2": "3 Ni (2 at 2.70 and 1 at 2.74 Å)"}, "lowest_mixture_of_other_formulas": [{"formula": "Ni3Bi4", "space_group": "C2/m", "share_of_atoms": 0.778, "formation_energy_eV_per_atom": -0.001, "structure_is_from": "OQMD"}, {"formula": "Bi", "share_of_atoms": 0.222}], "energy_above_that_mixture_meV_per_atom": 11}, "notes_on_the_results": {"notes": ["The strongest bonds, judged by their lengths, form layers, and the shortest contact between those is Bi–Bi at 3.52 Å.", "The crystal lies 13 meV per atom above another structure of this formula, one built by analogy with a form of NiSb₂, in space group Pnnm. That structure has a formation energy of −0.003 eV per atom and 23.4 Å³ per atom, and is listed with 6 atoms in its primitive cell. On its own mesh of k-points, that structure's gap is zero in r²SCAN+rVV10.", "Another structure of this formula, a measured one (COD 4003075) in space group C2/m, lies 9 meV per atom below the crystal.", "No lower state came from starting with parallel or opposed spins."]}, "run_times": {"relaxation_and_ground_state": ["The learned potential PET-OMat, first guess at the structure, which DFT may not use (12 atoms): 10 s on 4 vCPUs (AMD EPYC).", "r²SCAN+rVV10 single point, 3 runs (12 atoms): from 21 s (32 k-points, spin-polarised) to 32 s (120 k-points, light settings) on 4 vCPUs (Intel Xeon), summing to 84 s.", "r²SCAN+rVV10 single point, 9 runs (spin-polarised, light settings): from 12 s (12 atoms, 120 k-points) to 34 s (24 atoms, 72 k-points) on 16 vCPUs (Intel Xeon), summing to 3.0 min.", "r²SCAN+rVV10 relaxation, 2 runs (12 atoms): 23 s (324 k-points, 4 steps) and 26 s (140 k-points, 6 steps) on 16 vCPUs (Intel Xeon).", "r²SCAN+rVV10 single point with band energies (12 atoms, 180 k-points, bands at 158 k-points): 24 s on 16 vCPUs (Intel Xeon).", "r²SCAN+rVV10 single point with density of states (12 atoms, 72 k-points, 576-point k-mesh for the density of states): 20 s on 16 vCPUs (Intel Xeon).", "r²SCAN+rVV10+SOC single point with density of states (12 atoms, 72 k-points, 576-point k-mesh for the density of states): 73 s on 16 vCPUs (Intel Xeon).", "Together these used 98 vCPU-minutes."]}}